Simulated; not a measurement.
{"formula": "LiB3O5", "space_group": "Pna2_1", "property": "large polarons", "method": {"name": "r²SCAN, by Fröhlich's model and Feynman's solution of it, from the band masses, the Born charges and the vibrations at Γ", "program": "dft", "known_error": "In our tests on six simple semiconductors and halides, the electrons' coupling lay within 20% of the value that follows from measurements in five (listed by Devreese, arXiv:cond-mat/0004497) and was half of it in CuCl (whose measured phonon we took from memory), and holes, edges of d or f bands and compounds of Pb, Bi or Po weren't tested."}, "notes": ["Masses are in electron masses, at the polar phonons' energy from each band edge, and α is the Fröhlich coupling. The model leaves out short-range forces, which can trap a carrier whatever its α.", "Here k is in the reciprocal vectors of the cell that is given.", "The remaining notes are on the crystal's structure and ground state.", "The gap in r²SCAN is typically 20 to 30% too narrow, by our tests."], "caution": "Some of these results are doubtful; see the notes after them.", "values": {"electron_frohlich_coupling": 2.34, "electron_polaron_binding_meV": 240, "electron_polaron_mass_m_e": 1.3, "hole_frohlich_coupling": 5.96, "hole_polaron_binding_meV": null, "hole_polaron_mass_m_e": null, "mean_longitudinal_polar_phonon_meV": 100}, "structure": {"cell": {"a": 8.383, "b": 7.346, "c": 5.188}, "sites": [["Li", "4a", 0.0826, 0.0685, 0], ["B", "4a", 0.0093, 0.6647, 0.1368], ["B", "4a", 0.1575, 0.7486, 0.7591], ["B", "4a", 0.195, 0.4422, 0.9407], ["O", "4a", 0.0589, 0.7986, 0.963], ["O", "4a", 0.0854, 0.5033, 0.1412], ["O", "4a", 0.1164, 0.2941, 0.7934], ["O", "4a", 0.1601, 0.8733, 0.5637], ["O", "4a", 0.2405, 0.5901, 0.7596]], "relaxed_in": "r²SCAN", "starting_structure": "a measured one from the Crystallography Open Database"}, "ground_state": {"method": "r²SCAN", "program": "dft", "energy_above_hull_meV_per_atom": 0, "magnetic_order": "none"}, "notes_on_the_results": {"notes": ["ε∞ is 2.56 and ε₀ is 5.55, and 1/ε∞ − 1/ε₀, as a mean over directions, is 0.210. The longitudinal polar modes that screen most lie between 35 and 192 meV. One mean stands for them only roughly.", "Electrons, at Γ: the conductivity mass is 0.81, and α uses ⟨√m⟩² = 0.81. Summed over the polar modes, α is 2.34, and with a mean phonon of 100 meV the length √(ħ/2mω) is 6.9 Å. The polaron is bound by 240 meV, and its mass is 1.3. Another valley at a point near k = (0, 0, 0.45), 0.12 eV further from the gap, is left out.", "Holes, at Γ: the conductivity mass is 5.1, and α uses ⟨√m⟩² = 5.5. Summed over the polar modes, α is 5.96, and with a mean phonon of 101 meV the length √(ħ/2mω) is 2.6 Å. The polaron is bound by 670 meV, and its mass is 59. With the band's anisotropy, the coupling is taken to add to the polaron's mass as α = 6.72 would in a round band. By direction and band, the masses run from about 3.4 to 11 or more, so one mass stands for them only roughly. The polaron's binding and mass count as no value, since so strongly coupled a carrier may well trap itself and hop, which a large polaron's model doesn't describe."]}, "run_times": {"this_property": ["r²SCAN DFPT Γ-point phonons, permittivity and Born charges with their ground state (36 atoms, 45 k-points, further k-points of its own for the field's response): 68 s on 16 vCPUs (AMD EPYC).", "r²SCAN single point with band energies, 4 runs (36 atoms, 45 k-points): from 14 s (bands at 23 k-points) to 25 s (bands at 36 k-points) on 16 vCPUs, summing to 72 s.", "Together these used 37 vCPU-minutes."]}}